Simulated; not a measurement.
{"material": "amorphous SiO₂/largely crystalline HfO₂ with an oxide layer of 50% Rb and 50% Tb", "family": "dipole layers between amorphous silica and largely crystalline hafnia", "design": {"dopant": "Rb", "codopant": "Tb", "share": 50}, "added_cations_1e14_per_cm2": {"Rb": 3.63, "Tb": 3.63}, "method": "Learned potentials made this structure. NEP89 quenched the two films, and PET-MAD relaxed them, and then, with every mass set to 25 u, melted the middle of the stack at 5000 K, held it at 3200 K for 4.5 ps, cooled it to 1400 K in 9 ps and then to 100 K, and relaxed it. r²SCAN in our DFT code at 500 eV (PAW, Γ point, dipole correction) then relaxed it for up to 12 steps, towards 0.12 eV/Å. Atoms tagged 0 stayed where the potentials put them, and those tagged 2 moved as one body. The undoped stacks' and crystalline oxides' values were calculated beforehand in our DFT code, with the same PAW files. A threshold shift is the vacuum step of a blank, which is the same stack with a layer of HfO₂, less this stack's. The learned potential is poor for open 4f shells, so it melted Y in place of Tb, and only the DFT relaxation tells the two apart. There Tb is trivalent, with its 4f electrons held in the core, so their levels are left out of the gap.", "check_against_measurements": "This method missed its check: for six elements, differences between mean shifts were 0.32 V off, where 0.25 was allowed and predicting no change gives 0.44. That supports a large change's direction, and not its size. The other quantities are unchecked. No measured shift was compared for Rb. No measured shift was compared for Tb.", "limits": "There is no silicon channel, gate metal or fixed charge, and the layer was put at the interface by hand. The potentials have no explicit long-range electrostatics. PET-MAD's energies favour large dipoles more than r²SCAN's do, so it probably exaggerates differences between layers. The slab's free faces can set its gap. The melt's height is fixed by an assumed volume for each oxide, which the added thickness mostly repeats.", "note": "This is one small glass. Its step scatters from glass to glass by 0.6 to 1.2 V, depending on the layer, so only the mean of many is a prediction. A state's shares are as our DFT code divides it among the atoms, and another division would give other shares.", "caution": "Some of these results are doubtful; see the notes after them.", "zero_of_the_shifts": "The blank only adds HfO₂ to HfO₂, which should shift nothing, yet its vacuum step lies 0.26 ± 0.05 V from that of the stack with no layer, for an unknown cause. So the zero of these shifts is unsure by about that much, and those from the blank were mostly more negative than the measured ones.", "threshold_shift_of_all_cells_V": {"mean": -1.155, "standard_error": 0.095, "cells": 125, "mean_from_the_stack_with_no_layer": -0.887}, "r2SCAN": {"vacuum_step_hafnia_less_silica_eV": -1.05, "slab_gap_eV": 3.773, "highest_filled_state_shares": {"O": 0.94, "Si": 0.04, "Hf": 0.0, "Rb": 0.01, "Tb": 0.0}, "lowest_empty_state_shares": {"O": 0.54, "Si": 0.02, "Hf": 0.12, "Rb": 0.06, "Tb": 0.26}, "threshold_shift_V": -0.494, "largest_force_left_eV_per_angstrom": 0.106, "dopants": {"Rb": {"effective_coordination_number": 5.76, "oxygen_bond_angstrom": 3.018, "share_of_its_oxygens_on_Si": 0.71, "share_of_its_oxygens_on_Hf": 0.29}, "Tb": {"effective_coordination_number": 4.87, "oxygen_bond_angstrom": 2.225, "share_of_its_oxygens_on_Si": 0.29, "share_of_its_oxygens_on_Hf": 0.64}}, "Si_O_Si_bridges": 46, "oxygens_on_one_Si": 5, "O_O_bonds": 0}, "structure_from_the_learned_potentials": {"cell_angstrom": [10.5, 10.5, 30.0], "elements": "O Si Si Si O O O Si O O O O O O O Si O O Si Si O O Si O O Si O O Si O Si O Si O Si O O O Si O O O O O Si Si O O O Si O O O O Si O O Si O O O O O Si O Si O Si Si Si O O O O O Hf O Hf O O Hf Hf Hf Hf Hf O O O Hf O O O O Hf O Hf O O O O O O O O O O O O O Hf O Hf Hf O Hf Hf O O O O Hf Hf O O O Hf O O Hf O Hf Hf Hf O O O Hf O O O O Hf O O O O Rb O O Tb O Tb O O Rb Tb Rb Rb Tb O", "tags": "1110101001101010110001001000111010000111111011110110101010000101001110101111211111112121212222212212122212221221222111112111222111222211221221211111111111111111", "positions_angstrom": [[8.009, 0.307, 14.024], [6.42, 9.709, 10.614], [0.932, 7.221, 12.46], [6.634, 8.382, 7.749], [5.825, 1.835, 12.862], [3.826, 2.789, 9.064], [7.736, 9.743, 11.57], [9.465, 2.589, 8.517], [0.504, 2.255, 8.053], [4.188, 7.852, 13.263], [10.265, 7.439, 11.311], [0.215, 10.23, 8.01], [5.349, 8.64, 11.193], [9.564, 5.928, 6.329], [5.598, 0.612, 10.579], [0.152, 10.073, 6.375], [0.768, 3.232, 11.803], [6.962, 3.948, 11.589], [8.408, 1.641, 6.08], [4.251, 2.934, 7.524], [5.741, 6.997, 7.751], [3.796, 0.029, 12.447], [5.97, 5.375, 7.672], [7.142, 5.053, 6.608], [6.184, 6.364, 12.02], [5.689, 0.572, 6.342], [8.088, 7.968, 7.206], [10.138, 7.206, 8.64], [0.039, 1.906, 11.146], [1.741, 5.876, 11.9], [6.496, 5.267, 10.744], [8.391, 1.663, 7.715], [3.759, 3.692, 10.385], [6.766, 9.087, 9.191], [2.854, 0.858, 6.388], [1.548, 0.157, 5.716], [4.211, 0.313, 5.672], [1.109, 0.993, 10.263], [9.546, 6.546, 10.113], [6.62, 8.554, 13.575], [4.705, 4.928, 10.733], [9.232, 8.604, 13.681], [2.301, 4.33, 10.043], [4.683, 4.481, 7.225], [7.976, 9.408, 13.169], [3.184, 9.181, 13.207], [1.912, 8.553, 12.356], [9.37, 2.318, 10.102], [3.076, 2.492, 6.463], [6.618, 3.3, 13.063], [10.308, 5.11, 10.26], [6.43, 4.784, 9.107], [7.973, 6.291, 10.3], [9.149, 4.119, 8.12], [5.639, 7.758, 12.527], [2.651, 0.53, 7.998], [0.729, 6.727, 13.964], [9.586, 7.378, 7.106], [9.504, 0.503, 5.681], [8.792, 3.213, 5.681], [6.974, 1.133, 5.491], [3.751, 2.493, 11.519], [6.045, 9.573, 6.836], [4.746, 1.228, 11.838], [5.433, 1.809, 7.378], [8.686, 4.574, 6.626], [9.908, 1.141, 12.402], [9.048, 1.559, 13.755], [1.109, 4.649, 11.05], [1.196, 0.878, 8.632], [8.134, 2.872, 13.589], [10.424, 8.464, 6.209], [8.404, 5.213, 20.32], [4.918, 2.723, 20.773], [1.415, 2.749, 20.831], [8.502, 6.666, 18.744], [10.155, 1.32, 22.694], [3.227, 4.212, 20.363], [7.001, 8.213, 18.714], [6.523, 5.64, 18.63], [4.847, 1.729, 18.769], [10.145, 4.093, 20.301], [10.132, 9.323, 20.378], [6.844, 9.212, 20.444], [6.655, 5.099, 24.082], [0.686, 9.022, 16.333], [4.906, 9.051, 24.447], [3.154, 2.934, 18.791], [4.906, 7.683, 22.976], [4.774, 0.662, 17.041], [3.15, 3.848, 22.496], [6.654, 6.567, 22.688], [10.158, 3.848, 22.499], [10.154, 5.097, 24.085], [3.152, 1.319, 22.691], [8.369, 1.434, 19.172], [4.902, 3.802, 24.447], [1.407, 9.048, 24.448], [1.734, 0.991, 17.267], [10.154, 6.567, 22.692], [4.886, 8.219, 20.561], [1.406, 3.801, 24.459], [1.404, 0.99, 24.509], [8.404, 0.994, 24.508], [4.771, 8.104, 17.244], [8.401, 6.246, 24.506], [6.662, 3.846, 22.499], [4.906, 0.992, 24.501], [3.186, 5.805, 18.744], [4.905, 2.433, 22.975], [6.662, 9.096, 22.493], [1.463, 1.458, 19.225], [1.404, 7.682, 22.973], [1.403, 6.244, 24.506], [8.405, 7.684, 22.974], [1.338, 6.684, 19.211], [4.925, 5.33, 20.568], [1.366, 7.905, 20.891], [8.106, 0.604, 17.299], [2.542, 8.363, 18.708], [10.154, 10.344, 24.079], [2.96, 9.28, 20.421], [1.336, 10.47, 20.698], [10.2, 0.26, 18.893], [3.156, 6.568, 22.692], [6.657, 10.348, 24.078], [10.157, 9.097, 22.492], [8.364, 2.736, 20.84], [6.625, 4.181, 20.304], [8.424, 7.93, 20.852], [1.404, 2.435, 22.983], [8.406, 2.437, 22.981], [3.154, 10.344, 24.078], [8.41, 3.802, 24.458], [8.424, 10.49, 20.617], [1.43, 5.24, 20.621], [3.153, 5.097, 24.083], [6.658, 1.319, 22.688], [6.251, 0.239, 19.267], [4.906, 6.244, 24.509], [8.408, 9.051, 24.449], [4.953, 6.87, 18.848], [3.154, 9.096, 22.491], [8.563, 6.708, 16.791], [5.864, 4.153, 14.146], [3.43, 0.419, 19.434], [2.365, 2.006, 14.243], [10.099, 1.745, 14.94], [10.312, 5.448, 18.67], [10.238, 0.394, 16.625], [6.685, 2.812, 18.749], [2.894, 9.62, 16.838], [10.088, 2.679, 18.848], [2.903, 9.657, 14.688], [7.666, 3.992, 16.249], [6.376, 9.727, 17.148], [3.049, 7.384, 9.624], [3.792, 5.662, 14.833], [9.961, 7.589, 15.393], [10.156, 7.963, 18.904]]}, "structure_after_r2SCAN": {"cell_angstrom": [10.5, 10.5, 30.0], "elements": "O Si Si Si O O O Si O O O O O O O Si O O Si Si O O Si O O Si O O Si O Si O Si O Si O O O Si O O O O O Si Si O O O Si O O O O Si O O Si O O O O O Si O Si O Si Si Si O O O O O Hf O Hf O O Hf Hf Hf Hf Hf O O O Hf O O O O Hf O Hf O O O O O O O O O O O O O Hf O Hf Hf O Hf Hf O O O O Hf Hf O O O Hf O O Hf O Hf Hf Hf O O O Hf O O O O Hf O O O O Rb O O Tb O Tb O O Rb Tb Rb Rb Tb O", "tags": "1110101001101010110001001000111010000111111011110110101010000101001110101111211111112121212222212212122212221221222111112111222111222211221221211111111111111111", "positions_angstrom": [[8.03, 0.245, 14.056], [6.311, 9.704, 10.582], [0.845, 7.2, 12.475], [6.634, 8.382, 7.749], [5.79, 1.752, 12.818], [3.826, 2.789, 9.064], [7.594, 9.795, 11.574], [9.465, 2.589, 8.517], [0.504, 2.255, 8.053], [4.06, 7.819, 13.201], [10.205, 7.418, 11.308], [0.215, 10.23, 8.01], [5.255, 8.597, 11.123], [9.564, 5.928, 6.329], [5.444, 0.576, 10.53], [0.152, 10.073, 6.375], [0.718, 3.221, 11.815], [6.901, 3.926, 11.577], [8.408, 1.641, 6.08], [4.251, 2.934, 7.524], [5.741, 6.997, 7.751], [3.708, 0.004, 12.466], [5.97, 5.375, 7.672], [7.142, 5.053, 6.608], [6.144, 6.372, 12.027], [5.689, 0.572, 6.342], [8.088, 7.968, 7.206], [10.138, 7.206, 8.64], [0.027, 1.887, 11.145], [1.679, 5.87, 11.918], [6.463, 5.262, 10.745], [8.391, 1.663, 7.715], [3.734, 3.681, 10.39], [6.766, 9.087, 9.191], [2.854, 0.858, 6.388], [1.548, 0.157, 5.716], [4.211, 0.313, 5.672], [1.104, 0.985, 10.263], [9.518, 6.531, 10.103], [6.414, 8.638, 13.546], [4.675, 4.931, 10.714], [9.0, 8.435, 13.578], [2.271, 4.31, 10.071], [4.683, 4.481, 7.225], [7.827, 9.392, 13.148], [3.059, 9.157, 13.197], [1.791, 8.549, 12.347], [9.362, 2.305, 10.098], [3.076, 2.492, 6.463], [6.543, 3.236, 13.023], [10.292, 5.101, 10.242], [6.43, 4.784, 9.107], [7.945, 6.277, 10.304], [9.149, 4.119, 8.12], [5.521, 7.754, 12.486], [2.651, 0.53, 7.998], [0.619, 6.709, 13.977], [9.586, 7.378, 7.106], [9.504, 0.503, 5.681], [8.792, 3.213, 5.681], [6.974, 1.133, 5.491], [3.705, 2.492, 11.528], [6.045, 9.573, 6.836], [4.651, 1.192, 11.829], [5.433, 1.809, 7.378], [8.686, 4.574, 6.626], [9.88, 1.104, 12.387], [9.008, 1.539, 13.718], [1.07, 4.636, 11.067], [1.196, 0.878, 8.632], [8.066, 2.822, 13.531], [10.424, 8.464, 6.209], [7.812, 5.262, 20.239], [4.312, 2.777, 20.723], [0.826, 2.803, 20.779], [7.905, 6.691, 18.647], [9.546, 1.398, 22.653], [2.619, 4.246, 20.309], [6.456, 8.274, 18.655], [5.917, 5.691, 18.578], [4.254, 1.769, 18.737], [9.551, 4.136, 20.256], [9.52, 9.36, 20.331], [6.25, 9.252, 20.396], [6.046, 5.178, 24.041], [0.221, 8.933, 16.268], [4.298, 9.13, 24.406], [2.55, 2.96, 18.728], [4.298, 7.762, 22.935], [4.179, 0.722, 17.001], [2.542, 3.927, 22.455], [6.046, 6.645, 22.647], [9.55, 3.927, 22.458], [9.546, 5.176, 24.044], [2.544, 1.398, 22.65], [7.78, 1.471, 19.12], [4.294, 3.88, 24.406], [0.799, 9.126, 24.407], [1.157, 0.926, 17.259], [9.545, 6.646, 22.651], [4.297, 8.265, 20.53], [0.798, 3.879, 24.418], [0.796, 1.069, 24.468], [7.796, 1.072, 24.467], [4.214, 8.103, 17.213], [7.793, 6.324, 24.465], [6.053, 3.925, 22.458], [4.297, 1.07, 24.46], [2.582, 5.807, 18.711], [4.297, 2.511, 22.934], [6.054, 9.174, 22.452], [0.855, 1.486, 19.174], [0.796, 7.761, 22.933], [0.795, 6.323, 24.465], [7.797, 7.763, 22.933], [0.741, 6.716, 19.184], [4.324, 5.375, 20.524], [0.754, 7.965, 20.849], [7.531, 0.687, 17.22], [2.004, 8.349, 18.7], [9.546, 10.423, 24.038], [2.362, 9.323, 20.391], [0.73, 10.512, 20.624], [9.582, 0.283, 18.828], [2.548, 6.647, 22.651], [6.049, 10.426, 24.037], [9.548, 9.175, 22.451], [7.765, 2.793, 20.787], [6.031, 4.229, 20.25], [7.825, 7.993, 20.825], [0.796, 2.514, 22.942], [7.798, 2.515, 22.94], [2.546, 10.422, 24.037], [7.802, 3.881, 24.417], [7.821, 10.54, 20.566], [0.826, 5.298, 20.6], [2.545, 5.175, 24.042], [6.05, 1.397, 22.648], [5.666, 0.279, 19.206], [4.298, 6.323, 24.468], [7.8, 9.129, 24.408], [4.337, 6.895, 18.838], [2.546, 9.174, 22.45], [8.04, 6.687, 16.708], [5.773, 4.065, 14.114], [2.87, 0.451, 19.431], [2.286, 1.992, 14.518], [9.99, 1.762, 14.948], [9.739, 5.466, 18.61], [9.676, 0.3, 16.548], [6.09, 2.857, 18.701], [2.361, 9.574, 16.82], [9.502, 2.714, 18.809], [2.736, 9.594, 14.68], [7.482, 3.858, 16.239], [5.804, 9.784, 17.082], [3.017, 7.279, 9.603], [3.793, 5.691, 14.901], [9.61, 7.402, 15.319], [9.552, 7.994, 18.856]]}, "notes_on_the_results": {"known_limit": "Where our DFT code holds a lanthanide's 4f shell in the core, it uses pslibrary's PAW files with an added f projector. That projector was set by agreement with VASP, so a repeat in VASP isn't wholly independent. "}, "run_times": ["melt and quench of 2 cells with the learned potential PET-MAD, 64 runs (160 atoms): 2,003 to 4,885 s each on 4 vCPUs (AMD EPYC, Intel Xeon).", "r²SCAN relaxation in our DFT code, 125 runs (160 atoms): 117 to 984 s each on 16 vCPUs (AMD EPYC, Intel Xeon).", "HSE06 single point in our DFT code, 4 runs (160 atoms): 508 to 634 s each on 16 vCPUs (AMD EPYC)."]}